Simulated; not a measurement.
{"formula": "Ga5As2PS3", "space_group": "Pmm2", "property": "Seebeck coefficient against doping and temperature", "of": {"carriers": "electrons"}, "method": {"name": "Boltzmann equation at a constant relaxation time, on r²SCAN's bands with spin–orbit coupling", "program": "The DFT code and BoltzTraP2 26.3.1", "known_error": "In our only tests with gaps over 1 eV in r²SCAN, on three oxides and TiCoSb, whose gaps reach 2.2 eV, it fell short of all 14 measured coefficients, typically by a third. Our checks add no k-points between the lines that a note describes, so a value can occasionally be off by several times what they show, above all where many bands cross near an edge, as in a supercell."}, "notes": ["Each mass is that of one parabolic band with as many electrons and the same conductivity or Seebeck coefficient.", "The values without an axis are for grains of all orientations side by side.", "While one sign of carrier conducts, the coefficient depends on how the relaxation time changes with energy, and not on its length. The second set of values has scattering in proportion to the density of states, which in doped crystals missed measurements by more, nearly always falling short, and sometimes had the wrong sign.", "Doping only moves the Fermi level in the static crystal's bands, which is crude at 10²¹ per cm³. Phonon drag and polarons are left out, and whether the crystal can be so doped or so heated isn't calculated.", "The remaining notes are on the crystal's structure and ground state.", "The gap in r²SCAN is typically 20 to 30% too narrow, by our tests."], "caution": "Some of these results are doubtful; see the notes after them.", "values": {"net_doping_per_cm3": [1e+18, 1e+19, 1e+20, 1e+21], "seebeck_coefficient_microvolt_per_K": {"300 K": [-317, -158, -58, null], "600 K": [-446, -259, -119, null], "900 K": [-529, -336, -175, null]}, "seebeck_coefficient_with_scattering_by_density_of_states_microvolt_per_K": {"300 K": [-229, -74, -18, null], "600 K": [-342, -161, -40, null], "900 K": [-416, -225, -72, null]}, "seebeck_coefficient_by_axis_microvolt_per_K": {"a": {"300 K": [-324, -165, -64, null], "600 K": [-458, -272, -132, null], "900 K": [-547, -354, -192, null]}, "b": {"300 K": [-307, -148, -49, null], "600 K": [-429, -243, -102, null], "900 K": [-508, -315, -156, null]}, "c": {"300 K": [-316, -156, -53, null], "600 K": [-439, -252, -106, null], "900 K": [-512, -319, -153, null]}}, "conductivity_over_relaxation_time_1e18_per_ohm_m_s": {"300 K": [0.14, 1.2, 9.8, null], "600 K": [0.11, 1.1, 9.2, null], "900 K": [0.097, 0.95, 8.3, null]}, "conductivity_over_relaxation_time_by_axis_1e18_per_ohm_m_s": {"a": {"300 K": [0.18, 1.7, 15, null], "600 K": [0.16, 1.6, 14, null], "900 K": [0.15, 1.5, 14, null]}, "b": {"300 K": [0.11, 0.93, 6.1, null], "600 K": [0.081, 0.76, 5.6, null], "900 K": [0.063, 0.61, 4.9, null]}, "c": {"300 K": [0.12, 1.1, 8.4, null], "600 K": [0.1, 0.97, 7.6, null], "900 K": [0.082, 0.8, 6.6, null]}}, "undoped_seebeck_coefficient_microvolt_per_K": {"900 K": -522}, "undoped_seebeck_coefficient_with_scattering_by_density_of_states_microvolt_per_K": {"900 K": -850}, "undoped_seebeck_coefficient_by_axis_microvolt_per_K": {"a": {"900 K": -270}, "b": {"900 K": -992}, "c": {"900 K": -815}}, "undoped_conductivity_over_relaxation_time_1e18_per_ohm_m_s": {"900 K": 0.00031}, "undoped_conductivity_over_relaxation_time_by_axis_1e18_per_ohm_m_s": {"a": {"900 K": 0.00056}, "b": {"900 K": 0.00016}, "c": {"900 K": 0.00023}}, "undoped_carriers_of_each_sign_per_cm3": {"900 K": 2500000000000000.0}, "fermi_level_above_the_conduction_band_bottom_eV": {"300 K": [-0.02, 0.06, 0.22, null], "600 K": [-0.12, 0.01, 0.2, null], "900 K": [-0.25, -0.06, 0.16, null]}, "conductivity_mass_in_electron_masses": {"300 K": [0.21, 0.23, 0.29, null], "600 K": [0.25, 0.26, 0.31, null], "900 K": [0.29, 0.3, 0.34, null]}, "seebeck_mass_in_electron_masses": {"300 K": [0.25, 0.31, 0.42, null], "600 K": [0.34, 0.37, 0.48, null], "900 K": [0.44, 0.45, 0.55, null]}, "highest_power_factor_over_relaxation_time_1e10_W_per_m_K2_s": {"300 K": 5.2, "600 K": 17, "900 K": 40}, "doping_at_that_power_factor_per_cm3": {"300 K": 4e+20, "600 K": 9e+20, "900 K": 1e+21}, "seebeck_coefficient_at_that_power_factor_microvolt_per_K": {"300 K": -43, "600 K": -59, "900 K": -87}, "with_a_coefficient_of_at_least_100_microvolt_per_K": {"highest_power_factor_over_relaxation_time_1e10_W_per_m_K2_s": {"300 K": 3.6, "600 K": 14, "900 K": 37}, "doping_at_that_power_factor_per_cm3": {"300 K": 3e+19, "600 K": 2e+20, "900 K": 6e+20}, "seebeck_coefficient_at_that_power_factor_microvolt_per_K": {"300 K": -104, "600 K": -100, "900 K": -100}}, "gap_of_these_bands_eV": 1.62}, "structure": {"cell": {"a": 3.853, "b": 11.556, "c": 5.521}, "sites": [["Ga", "1a", 0, 0, 0], ["Ga", "2g", 0, 0.3448, 0.0127], ["Ga", "2h", 0.5, 0.1686, 0.4881], ["As", "2g", 0, 0.174, 0.7508], ["P", "1c", 0.5, 0, 0.2465], ["S", "1b", 0, 0.5, 0.7801], ["S", "2h", 0.5, 0.3373, 0.2628]], "relaxed_in": "r²SCAN", "starting_structure": "a calculated one, made by putting other elements into a structure from the Materials Project or the Crystallography Open Database and relaxing it with the learned potential PET-OMat"}, "ground_state": {"method": "r²SCAN", "program": "dft", "energy_above_hull_meV_per_atom": 17, "magnetic_order": "none"}, "notes_on_the_results": {"notes": ["The bands have a gap of 1.62 eV, against a gap of 1.63 eV without spin–orbit coupling.", "Within 0.3 eV of their bottom, the conduction bands have minima at Γ (one valley) and at the zone-boundary point k = (0, 0.5, 0.5) (one valley, 0.06 eV higher). Here k is in the reciprocal axes of the conventional cell. Valleys with a barrier of under 15 meV between them count as one. Where two bands cross, the interpolation can make the crossing look like a valley.", "The sums count the calculated bands' states within 1.2 eV of the band edges, with BoltzTraP2's limit on the Fermi function's argument (fd._FD_XMAX) set to 60. For the second set, our script finds the mean squared velocity at each energy in bins of 0.005 meV, on up to eight randomly shifted k-meshes.", "BoltzTraP2 interpolated the bands from 892 k-points that symmetry leaves distinct, and misses further points near the edges by about 1 meV. The crystal's lattice planes lie up to 11.6 Å apart, so each k-point near a band edge was put on a line of 16 across the zone, at right angles to those planes. As a check, the sums were repeated with lines of half as many, and with a Fourier series that is smoother from one line to the next, each time with other random shifts. That changes the given tables of Seebeck coefficients and conductivities by 1% or less, with a coefficient's size taken as at least 86 μV/K and at most 500.", "The undoped values hang on the gap, and the coefficient above all on the assumption that electrons and holes have the same relaxation time. At 900 K they hold only for a perfect crystal, since a real one's defects can outnumber so few carriers. At 300 and 600 K so few carriers cross the gap that they aren't given.", "A null Seebeck coefficient at one doping is where the Fermi level would lie over 0.5 eV beyond the gap, which wasn't calculated.", "The highest power factor is sought among the dopings of 10¹⁷ to 10²¹ per cm³ that give the coefficient the carriers' own sign, and leave the Fermi level within 0.5 eV of the gap. At 600 and 900 K it is still rising at one of those limits. At 300, 600 and 900 K its coefficient is under 100 μV/K in size, so the carriers' own conduction of heat would leave a poor thermoelectric."]}, "run_times": {"this_property": ["r²SCAN+SOC single point with band energies, 4 runs (11 atoms, 32 k-points): from 26 s (bands at 42 k-points) to 43 s (bands at 122 k-points) on 16 vCPUs (AMD EPYC), summing to 2.1 min.", "r²SCAN+SOC single point with band energies, 3 runs (11 atoms, 32 k-points): from 92 s (bands at 185 k-points) to 2.4 min (bands at 184 k-points) on 16 vCPUs (Intel Xeon), summing to 5.5 min.", "BoltzTraP2, band interpolation and Boltzmann transport, 3 runs (11 atoms, 18 bands): from 30 s to 39 s (both of those: 892 irreducible k-points) on 4 vCPUs (Intel Xeon), summing to 1.7 min.", "BoltzTraP2, band interpolation and search for valleys (11 atoms, 18 bands, 345 irreducible k-points): 9 s on 4 vCPUs (Intel Xeon).", "Together these used 2.1 vCPU-hours."]}}